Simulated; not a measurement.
{"formula": "BaPbMnS3", "space_group": "Cmcm", "property": "magnetic ground state among collinear orders", "method": {"name": "r²SCAN+rVV10", "program": "dft", "known_error": "On insulators without a U in our tests, it told rightly whether a magnet has a net moment or is an antiferromagnet in 124 of 135, missed measured ordered moments by 0.4 μB on average, and gave an order to 9 of 22 that really have none. Its competing phases and elements may have used any of our builds. Put on one zero, their energies agreed within 0.13 meV per atom in nine of ten, but about one magnetic run in fifty ended in another state."}, "notes": ["The moments are spins alone, and a site's is that within a sphere whose radius is about 0.4 of its atom's shortest bond.", "A label such as S2 counts that element's sites, in the structure's order.", "The values with spin–orbit coupling rest on a further run, with no atom moved and the spins started along c. All the others leave it out.", "Without spin–orbit coupling, the gap in r²SCAN+rVV10 of a compound of Pb, Bi or Po can be far wider than the real one, as it is in PbTe and Bi₂Te₃.", "With spin–orbit coupling a gap in r²SCAN+rVV10 is usually too narrow, so it needn't be nearer the real one than the gap without."], "caution": "Some of these results are doubtful; see the notes after them.", "structure": {"cell": {"a": 4.156, "b": 13.693, "c": 11.129}, "sites": [["Ba", "4c", 0, 0.254, 0.25], ["Pb", "4a", 0, 0, 0], ["Mn", "4c", 0, 0.5329, 0.25], ["S", "4c", 0, 0.9341, 0.25], ["S", "8f", 0, 0.3601, 0.5818]], "relaxed_in": "r²SCAN+rVV10", "starting_structure": "a calculated one from the Open Quantum Materials Database"}, "values": {"magnetic_order": "antiferromagnetic", "kind_of_order_is_decided_in_this_method": true, "net_moment_μB_per_formula_unit": 0.0, "site_moments_μB": {"Mn": [4.06, -4.06], "S2": [0.06, -0.06]}, "with_spin_orbit": {"sizes_of_spin_moments_μB": {"Mn": 4.06}}, "without_it_on_the_same_k_points": {"sizes_of_spin_moments_μB": {"Mn": 4.06}}, "list_of_orders": [{"order": "the ground state's order (spins opposed in all of the Mn–Mn pairs at 4.17 Å, none at 5.63 Å and half at 7.17 Å)", "energy_meV_per_magnetic_atom": -48}, {"order": "spins opposed in all of the Mn–Mn pairs at 4.17 Å, half at 5.63 Å and half at 7.17 Å", "energy_meV_per_magnetic_atom": -47}, {"order": "spins opposed in all of the Mn–Mn pairs at 4.17 Å, all at 5.63 Å and half at 7.17 Å", "energy_meV_per_magnetic_atom": -47}, {"order": "spins opposed in none of the Mn–Mn pairs at 4.17 Å, all at 5.63 Å and all at 7.17 Å", "energy_meV_per_magnetic_atom": -10.5}, {"order": "parallel spins", "energy_meV_per_magnetic_atom": 0}]}, "ground_state": {"method": "r²SCAN+rVV10", "program": "dft", "energy_above_hull_meV_per_atom": 76}, "notes_on_the_results": {"notes": ["By their coarse meshes of k-points, the list's energies can be several meV off.", "Spins are opposed in all of the Mn–Mn pairs at 4.16 Å and in none at 5.64 Å. The spins form alternating (110) layers, 4.0 Å apart.", "This is the lowest state found from nine collinear starts. The list's distances and energies, per Mn, are from rougher runs with fewer k-points, on the structure relaxed from parallel spins. With the two compared states relaxed and with the full k-points, this state lies 51 meV per Mn below parallel spins. The list leaves out further states, from −9.3 up."]}}